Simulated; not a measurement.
{"formula": "CaC2O4", "space_group": "C2/m", "property": "electric field gradients and quadrupole couplings", "method": {"name": "r²SCAN", "program": "dft", "known_error": "In our tests on 74 crystals, 83 quadrupole couplings of various elements lay typically 10% from the measured ones, and within 25% four times in five, though small ones can be far off."}, "notes": ["The gradients are for atoms at rest. Vzz is the tensor's principal value of largest size. A coupling is the size of eQVzz/h, for the isotope's tabulated quadrupole moment Q (Stone, IAEA, INDC(NDS)-0833, 2021). A site's number counts its element's sites in the structure's order.", "The remaining notes are on the crystal's structure and ground state.", "The gap in r²SCAN is typically 20 to 30% too narrow, by our tests."], "values": {"sites": {"Ca": {"Vzz_1e21_V_per_m2": -1.83, "asymmetry": 0.17, "isotope": "43Ca", "quadrupole_coupling_size_MHz": 1.81, "highest_NQR_line_MHz": 0.386}, "C1": {"Vzz_1e21_V_per_m2": 3.78, "asymmetry": 0.29}, "C2": {"Vzz_1e21_V_per_m2": 3.71, "asymmetry": 0.31}, "O1": {"Vzz_1e21_V_per_m2": -11.9, "asymmetry": 0.72, "Vzz_axis": "at 90° to its shortest bond (to C)", "isotope": "17O", "quadrupole_coupling_size_MHz": 7.36, "highest_NQR_line_MHz": 2.04}, "O2": {"Vzz_1e21_V_per_m2": -13.6, "asymmetry": 0.3, "Vzz_axis": "at 88° to its shortest bond (to C)", "isotope": "17O", "quadrupole_coupling_size_MHz": 8.41, "highest_NQR_line_MHz": 2.48}, "O3": {"Vzz_1e21_V_per_m2": -12.8, "asymmetry": 0.52, "Vzz_axis": "at 90° to its shortest bond (to C)", "isotope": "17O", "quadrupole_coupling_size_MHz": 7.92, "highest_NQR_line_MHz": 2.27}}}, "structure": {"cell": {"a": 9.752, "b": 7.369, "c": 6.215, "beta": 101.65}, "sites": [["Ca", "4i", 0.1789, 0, 0.9661], ["C", "4g", 0, 0.3942, 0], ["C", "4i", 0.0695, 0, 0.4559], ["O", "4i", 0.0547, 0, 0.2492], ["O", "4i", 0.182, 0, 0.5917], ["O", "8j", 0.1122, 0.3182, 0.9818]], "relaxed_in": "r²SCAN", "starting_structure": "a calculated one from the Open Quantum Materials Database"}, "ground_state": {"method": "r²SCAN", "program": "dft", "energy_above_hull_meV_per_atom": 70, "magnetic_order": "none"}, "notes_on_the_results": {"notes": ["By Löwdin's projections, O1's p orbital along the axis of Vzz holds 1.81 electrons, and the two across it 1.52 each on average; O2's p orbital along the axis of Vzz holds 1.82 electrons, and the two across it 1.50 each on average; O3's p orbital along the axis of Vzz holds 1.81 electrons, and the two across it 1.51 each on average. These counts move charge from anions to cations, so they compare only between sites with like neighbours, and to about 0.03 electron. In our tests such counts followed large changes of a gradient, but not always those of about 10%."]}, "run_times": {"this_property": ["r²SCAN single point with electric field gradients (14 atoms, 180 k-points): 12 s on 4 vCPUs (AMD EPYC).", "r²SCAN single point (14 atoms, 180 k-points): 20 s on 4 vCPUs (AMD EPYC).", "Together these used 2.1 vCPU-minutes."]}}